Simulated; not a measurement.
{"series": "Substitutional Si at the Lomer edge dislocation in diamond-cubic elements", "what_changes": "the host", "about": "These values are gathered from the members' own records, and the series may have further members that aren't given here. A pair of members is compared in the methods that have both. The methods disagree on it if two put it in opposite orders, each by more than any stated margin, and it's otherwise too close to tell if one is within that margin. Signs are counted likewise. A percentage is null where the mean size is within the margin. Agreement between methods doesn't show that they're right.", "quantities": [{"quantity": "the binding energy at the best place found, with the Fermi level at mid-gap unless a note says otherwise, in eV (positive for attraction)", "methods_and_checks": ["Plane-wave PAW DFT, on periodic arrays of dislocations 1 to 4 nm apart. r²SCAN relaxed the structures, and the other methods are single points. This kind of calculation missed its small check against measurements. In Si, r²SCAN binds neutral O 44% and neutral B 90% more strongly than measured, and neutral Au 53% more weakly, though measurements average over sites. A weaker check of sites, mostly against images of nitride alloys, passed with 9 of 10: in eight cases in GaN, AlN and diamond (four from one experiment) r²SCAN puts the solute on the observed side of the core, as its size alone would, and in GaN it picks the dislocation that gathers more Al, but not the one that gathers more Mg. Binding energies in other hosts, and the charge levels, are unchecked."], "members": [{"member": "diamond", "note": "Its record lists doubts.", "r²SCAN": 4.44, "HSE06": 4.52, "dielectric-dependent r²SCAN hybrid": 4.54}, {"member": "Ge", "note": "Its Fermi level is 12% of the way up the gap. In r²SCAN the clean cell would itself take up charge at that Fermi level, so the neutral line isn't the true reference there. Its record lists other doubts.", "r²SCAN": 0.15, "HSE06": 0.17, "dielectric-dependent r²SCAN hybrid": 0.16}], "agreement": {"margin": 0.03, "all methods": {"on_each_member's_sign": {"agree": 2, "disagree": 0}, "on_each_pair's_order": {"agree": 1, "disagree": 0}}, "HSE06 against r²SCAN": {"on_each_member's_sign": {"agree": 2, "disagree": 0}, "on_each_pair's_order": {"agree": 1, "disagree": 0}, "mean_difference": 0.05, "mean_absolute_difference_as_percent_of_the_mean_size": 2.2, "mean_absolute_difference_in_changes_between_members_as_percent_of_their_mean_size": 1.4}, "dielectric-dependent r²SCAN hybrid against r²SCAN": {"on_each_member's_sign": {"agree": 2, "disagree": 0}, "on_each_pair's_order": {"agree": 1, "disagree": 0}, "mean_difference": 0.055, "mean_absolute_difference_as_percent_of_the_mean_size": 2.4, "mean_absolute_difference_in_changes_between_members_as_percent_of_their_mean_size": 2.1}}}]}